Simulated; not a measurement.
{"property": "XPS core-level shifts at a defect", "host": "silicon", "formula": "Si", "space_group": "Fd-3m", "defect": "Bi on a site of Si next to an interstitial Si", "symbol": "Bi_Si–Si_i(+1)", "charge": 1, "series": ["Core-level shifts of Bi in silicon", "Core-level shifts of the host's atoms around a guest on a site of Si next to an interstitial Si in silicon"], "method": "Every value is calculated by DFT, and not measured, in the plane-wave PAW program VASP 6.6.1. The cell has 216 sites, on a lattice from r²SCAN in our DFT code, with one mean-value k-point, a cutoff of 320 eV and the PAW files Bi_d and Si_GW. The start is the lowest state of this charge in an earlier search of many sites, shapes and spins, in r²SCAN and HSE06. Its relaxation is in the meta-GGA r²SCAN, as a closed shell. That state's bonds, charges and core levels are used to choose at most three atoms, within 5.5 Å of the defect. On that structure, r²SCAN, the screened hybrid HSE06 and the GGA PBEsol give each one's binding energy as the difference of two total energies (ΔSCF), without and with a whole core hole. Its electron leaves the cell, the valence electrons relax, and the atoms and the other core electrons are held. The hole has no spin, and there is no spin–orbit coupling. Such an energy holds a constant of the PAW file, so only its shift is given, from a reference in the same supercell. Our own code aligns each cell with the perfect one by its far atoms' core levels, and takes out the potential of a charged defect's images, as Kumagai and Oba's point charges (Phys. Rev. B 89, 195205) in the crystal's calculated static permittivity. The warm-ups start from neutral atoms' density, which in a charged cell draws a harmless warning from VASP's mixer (BRMIX).", "definitions": "A positive shift is to a higher binding energy. It's that between two peaks of one sample, with one Fermi level, in the limit of few defects. A defect that moves the Fermi level also moves all the peaks together, which isn't counted. A charged defect's own potential is counted, with no screening by free carriers or by a nearby defect of the other sign. The initial-state part is from the Kohn–Sham core level in the ground state, and the screening part is the rest, which is negative where the electrons screen the hole better than at the reference. The final state is the one that an SCF with a closed shell reached, and there are no satellites, widths or intensities. Few atoms lie beside a dilute defect, so a shift doesn't show that its peak could be seen. A small v is a vacancy.", "lab_check": "This method missed its lab check, whose mark was a mean miss of 25%. On 36 shifts of a host's atom with one or two known bonds changed, r²SCAN's mean miss was 0.63 eV, or 56% of the measured shifts' mean size (59% in HSE06 and 52% in PBEsol). Of the 34 that were measured at 0.3 eV or more, it gave 33 the right sign and 1 almost no shift, but it gave the smaller shift of Si–H in silicon the wrong sign. All are lines of O, C, Si, Ge or As, so no metal's line was checked, and none was measured at a lone defect in a bulk crystal. They are of the same bond at a surface, at an interface or in a film, where its strain, screening and charge differ. Our shift was too large in 13 of the 14 where our defect was charged (mostly O–H), and too small in 15 of the 22 where it was neutral. On 6 shifts between two forms of a guest, mostly in heavily doped or implanted samples, r²SCAN's mean miss was 2.55 eV (89%), with every sign right. Most of that miss is from two shifts in SiO₂ between forms of opposite charge, which it made about 2.5 times too large.", "known_error": "In our tests in r²SCAN, a cell about twice as large moved 35 shifts at 16 charged defects by a mean 0.02 eV (1.5% of their mean size) and at most 0.08, and 12 shifts at 6 neutral ones by a mean 0.04 eV (6%) and at most 0.15, at a deep defect in silicon. A cutoff of 600 eV with harder PAW files for the light elements moved 20 shifts by a mean 0.01 eV (0.7%). Like atoms' core levels in the perfect cells differ by up to 0.04 eV, and mostly by under 0.01, so a shift of under 0.1 eV means little. Searching 61 defects again, with three times the random moves, found a lower state at 7 of their 183 stable charges (4%).", "notes": ["With one k-point, atoms that should be alike beside a deep defect in silicon can differ in their places and shifts, and the most shifted of them is the one given. ", "Bi's PAW file holds its 5s and 5p shells frozen. It wasn't tested, but in our tests on gas molecules such files made W's and Pt's 4f shifts 31 and 4% larger than all-electron ΔSCF's in PySCF.", "In our tests on a few gas molecules, the frozen core of this PAW file for Si made Si 2p shifts about 10% larger than all-electron ΔSCF's in PySCF with bonds to F or Cl, and about 20% with bonds to O."], "lines": [{"line": "Bi 4f", "atom": "Bi3", "which": "the defect's own Bi", "neighbours_in_r²SCAN": "4 Si at 2.62 to 2.66 Å", "against": "the line of Bi_Si(+1) in the same crystal", "shift_eV": {"r²SCAN": -0.29, "HSE06": -0.28, "PBEsol": -0.25}, "agreement_between_methods": "The three methods agree on the sign. They span 0.04 eV, or 15% of their mean size.", "parts_in_r²SCAN_eV": {"initial_state": -0.17, "screening": -0.12}, "alignment_and_images_included_in_r²SCAN_eV": 0.05, "reference_sites_in_r²SCAN": [{"neighbours": "4 Si at 2.62 Å"}]}, {"line": "Si 2p", "atom": "Si1", "which": "part of the defect itself, on no site of Si's own or sharing one", "neighbours_in_r²SCAN": "6 Si at 2.44 to 3.01 Å and 1 Bi at 2.62 Å", "against": "the line of Si in the perfect crystal", "shift_eV": {"r²SCAN": 0.69, "HSE06": 0.75, "PBEsol": 0.67}, "agreement_between_methods": "The three methods agree on the sign. They span 0.08 eV, or 11% of their mean size.", "parts_in_r²SCAN_eV": {"initial_state": 0.93, "screening": -0.24}, "alignment_and_images_included_in_r²SCAN_eV": 0.3, "reference_sites_in_r²SCAN": [{"neighbours": "4 Si at 2.36 Å"}]}], "structure_in_r²SCAN": {"shape": "One Si lies between the sites, with 6 Si at 2.44 to 3.01 Å and 1 Bi at 2.62 Å. One Si lies between the sites, with 7 Si at 2.34 to 2.91 Å. One Bi lies on a 4-fold site of Si, with 4 Si at 2.62 to 2.66 Å. A 4-fold site of Si is empty, 1.63 Å from the Si, 1.41 Å from the Si and 2.41 Å from the Bi.", "largest_force_eV_per_Å": 0.02, "triplet_above_the_closed_shell_at_this_structure_and_k_point_eV": 0.76, "nearest_and_most_shifted_atoms": {"columns": "atom, x, y and z (Å from the defect's middle), and initial-state shift (eV; Bi 4f and Si 2p) from its own site in the perfect crystal, or for one of the defect's own atoms from its reference", "rows": ["Si1 0.527 -0.973 0.529 +0.93", "Si2 -1.182 -0.679 -1.184 +0.54", "Bi3 0.996 1.564 1.008 -0.17", "Si4 -1.777 1.503 -1.772 +0.24", "Si5 -1.840 -1.380 1.093 +0.77", "Si6 1.097 -1.409 -1.845 +0.75", "Si7 -0.525 3.015 2.565 +0.59", "Si8 2.564 3.000 -0.528 +0.61", "Si9 2.539 0.028 2.530 +0.45", "Si10 -0.306 -2.674 2.404 +0.64", "Si11 2.430 -2.686 -0.334 +0.57", "Si12 -3.127 0.124 -3.140 +0.20", "Si13 -3.105 -2.670 -0.407 +0.44", "Si14 -0.379 -2.686 -3.134 +0.37", "Si15 1.029 -4.048 1.006 +0.37", "Si16 1.039 -1.289 3.776 +0.35"]}, "references": {"Bi_Si(+1)": "One Bi lies on a 4-fold site of Si, with 4 Si at 2.62 Å."}, "primitive_cell_Å": ["0.0000 2.7221 -2.7221", "-2.7221 -2.7221 0.0000", "0.0000 2.7221 2.7221"], "supercell_matrix": [[-3, -6, -3], [-3, 0, 3], [-3, 0, -3]], "nearest_image_Å": 16.3}, "run_times": ["r²SCAN relaxation in VASP, with core levels and a triplet's single point, 2 runs (216 to 217 atoms): 765 to 1,804 s each on 16 vCPUs (AMD EPYC).", "r²SCAN relaxation of the perfect cell in VASP, with core levels and Bader charges (216 atoms): 466 s on 16 vCPUs (AMD EPYC).", "r²SCAN single point in VASP, and its Bader charges in critic2 (216 atoms): 447 s on 16 vCPUs (Intel Xeon).", "r²SCAN single points without a core hole and with each, in VASP, from a semilocal warm-up, 3 runs (216 to 217 atoms): 469 to 964 s each on 16 vCPUs (AMD EPYC, Intel Xeon).", "HSE06 single point without a core hole, in VASP, from a semilocal warm-up, 3 runs (216 to 217 atoms): 1,029 to 1,398 s each on 16 vCPUs (AMD EPYC).", "HSE06 single point with a core hole, in VASP, from a semilocal warm-up, 4 runs (216 to 217 atoms): 870 to 1,662 s each on 16 vCPUs (AMD EPYC).", "PBEsol single points without a core hole and with each, in VASP, from a semilocal warm-up, 3 runs (216 to 217 atoms): 253 to 582 s each on 16 vCPUs (AMD EPYC).", "PBEsol single point without a core hole, in VASP, from a semilocal warm-up (216 atoms): 156 s on 16 vCPUs (AMD EPYC)."]}